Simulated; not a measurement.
{"material": "amorphous Fe₈₃B₁₇", "nominal_atomic_percent": {"B": 17.0, "Fe": 83.0}, "how_its_cells_were_made": "The learned potential PET-OMat-S 1.0 cooled 4 melts of about 100 atoms (starting temperature 2400 to 2600 K) at 67 to 71 K/ps, with its pressure corrected to DFT's, to 45% of their starting temperature, and then to 300 K in a few ps. VASP, in r²SCAN at one k-point, with collinear spin from a ferromagnetic start, then relaxed each glass's atoms and volume at 0 K. So fast a quench leaves more disorder than a real glass has, and the composition may really crystallise or unmix.", "cell": "Number 3 of 4. One cell's values scatter about the glass's.", "atoms_in_the_cell": {"B": 18, "Fe": 85}, "structure": {"method": "A learned potential's quench, relaxed in r²SCAN by VASP.", "cubic_cell_side_angstrom": 10.345, "positions_angstrom": {"B": [[1.76, 6.71, 6.29], [4.23, 6.67, 9.6], [9.95, 1.09, 4.31], [8.56, 3.69, 8.06], [8.67, 1.09, 0.39], [3.22, 9.2, 0.65], [9.93, 3.84, 2.1], [7.42, 4.45, 0.43], [2.43, 9.87, 7.29], [5.43, 2.99, 7.58], [8.21, 9.16, 2.86], [7.43, 1.24, 5.22], [9.19, 6.22, 5.58], [4.68, 3.31, 3.01], [5.55, 9.52, 8.63], [4.33, 9.87, 4.77], [9.63, 10.08, 7.12], [6.55, 6.67, 4.08]], "Fe": [[1.97, 0.35, 1.88], [0.87, 5.22, 9.6], [4.64, 2.72, 9.69], [1.91, 4.62, 7.21], [9.36, 9.56, 9.03], [8.12, 1.0, 3.1], [2.66, 6.6, 8.16], [7.41, 10.16, 7.01], [10.34, 9.69, 3.3], [1.24, 9.34, 10.14], [4.23, 6.81, 1.64], [6.22, 6.04, 9.91], [1.0, 0.83, 7.93], [5.13, 5.31, 3.73], [3.37, 2.47, 1.51], [9.57, 5.44, 3.5], [3.29, 4.9, 0.06], [5.65, 1.71, 2.07], [1.57, 1.5, 3.87], [0.96, 5.19, 5.11], [9.24, 5.48, 1.03], [8.64, 5.57, 9.17], [6.36, 10.04, 4.2], [3.42, 8.9, 8.85], [7.56, 5.01, 4.73], [5.09, 9.46, 6.65], [2.35, 7.23, 0.03], [0.77, 10.13, 5.68], [2.56, 6.68, 3.88], [9.33, 1.59, 6.25], [5.56, 4.43, 6.09], [8.71, 9.8, 5.04], [5.48, 4.2, 1.24], [3.21, 4.67, 2.46], [2.68, 0.89, 10.08], [1.16, 2.66, 5.97], [6.76, 7.68, 5.88], [6.83, 10.08, 1.58], [6.36, 7.96, 2.55], [10.08, 1.78, 2.09], [5.35, 8.32, 0.07], [4.51, 4.86, 8.31], [1.24, 3.75, 3.29], [0.32, 1.26, 10.14], [3.86, 0.81, 8.06], [7.87, 3.48, 2.27], [3.0, 8.33, 6.08], [6.94, 2.14, 0.23], [1.24, 5.84, 1.76], [3.52, 2.92, 6.96], [9.47, 9.7, 1.1], [9.04, 8.06, 6.76], [7.29, 7.93, 8.48], [7.85, 7.82, 0.58], [7.19, 5.79, 2.23], [5.08, 7.25, 7.68], [0.04, 6.2, 7.38], [7.24, 10.03, 9.72], [7.35, 2.86, 6.53], [10.15, 7.41, 9.86], [6.78, 3.83, 8.88], [7.49, 5.67, 7.16], [4.9, 0.32, 0.09], [6.41, 2.8, 4.08], [0.97, 8.46, 7.67], [0.14, 3.19, 8.28], [3.34, 3.54, 4.68], [3.66, 5.82, 5.89], [4.03, 1.31, 3.69], [9.74, 7.55, 2.18], [2.34, 2.98, 9.02], [6.14, 1.28, 8.35], [0.46, 7.68, 4.94], [9.45, 4.26, 6.3], [8.61, 1.53, 8.56], [9.39, 3.07, 4.19], [1.27, 3.37, 0.82], [4.76, 7.78, 4.46], [8.38, 7.55, 4.13], [9.15, 3.27, 0.0], [2.96, 0.81, 5.8], [2.44, 9.44, 4.01], [5.35, 1.48, 5.89], [1.76, 8.24, 2.06], [4.36, 9.52, 2.43]]}}, "density": {"method": "The volume that VASP's r²SCAN gave after the learned potential's quench.", "known_error": "Against 31 measured amorphous metals it was 3% high on average, and its root-mean-square error in a change was 9%.", "g_per_cm3": 7.41}}